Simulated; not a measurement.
{"formula": "K2AgVS4", "space_group": "Fddd", "property": "relaxed structure and ground state", "method": {"name": "r²SCAN+D3", "program": "dft", "in_general": "The crystal is relaxed with density functional theory in a plane-wave PAW code, using r²SCAN+D3, with spin. That is r²SCAN, a meta-GGA functional, with the D3(BJ) correction for dispersion forces. DFT starts from a learned potential's guess (PET-MAD or PET-OMat) where that lies near the starting structure, and from the starting structure too where the guess goes far. A few collinear magnetic orders are tried wherever a moment survives, and the relaxation keeps the starting symmetry unless such an order lowers it. All this is at 0 K, for perfectly ordered crystals, without zero-point energy, spin–orbit coupling or a Hubbard U. D3 adds an attraction between pairs of atoms, whose strength goes by their elements and their numbers of neighbours. It is used with Becke–Johnson damping and without its three-body term. D4 has one, but its pair terms differ too, since they depend on charges and have other fitted numbers. In the binding between layers, chains or molecules, that difference outweighed the triples in about half of 38 crystals that we compared. For some elements the pairs' strength can change abruptly with the number of neighbours, which put steps of up to 75 meV per atom in the energies of their measured crystals as we scaled the cells. Such steps turned up with Cr, Mn, Fe, Co, Ni, Ge, Mo, Tc, Ru, Pd, In, Sn, W, Re, Tl and Pb, though seldom with some of them."}, "structure": {"origin_choice": 2, "cell": {"a": 5.764, "b": 12.79, "c": 21.884}, "sites": [["K", "16g", 0.125, 0.125, 0.4429], ["Ag", "8a", 0.125, 0.125, 0.125], ["V", "8b", 0.125, 0.125, 0.625], ["S", "32h", 0.0785, 0.2732, 0.9334]], "relaxed_in": "r²SCAN+D3", "starting_structure": "a measured one from the Crystallography Open Database", "before_relaxation": {"space_group": "Fddd", "origin_choice": 2, "cell": {"a": 5.807, "b": 12.939, "c": 22.296}, "sites": [["K", "16g", 0.125, 0.125, 0.4442], ["Ag", "8a", 0.125, 0.125, 0.125], ["V", "8b", 0.125, 0.125, 0.625], ["S", "32h", 0.0781, 0.2739, 0.9324]]}}, "values": {"volume_Å3_per_atom": 25.21, "density_g_per_cm3": 3.01, "formation_energy_eV_per_atom": -1.109, "band_gap_eV": 1.54, "least_direct_gap_eV": 1.62, "magnetic_order": "none"}, "measured": ["Measured at an unlisted temperature: a = 5.807 Å, b = 12.939 Å and c = 22.296 Å (Bensch and Dürichen, Chemische Berichte, 1996; COD 1509426). The relaxed volume is 3.7% smaller. In the measured cell, the relaxed fractional coordinates put every atom within 0.03 Å of its measured place."], "notes_on_the_results": {"notes": ["Relaxed K₂AgVS₄: space group Fddd, 16 atoms in the primitive cell, 25.21 Å³ per atom, 3.01 g/cm³", "Neighbours: K has 8 S at 3.23 to 3.68 Å. Ag has 4 S at 2.50 Å and 2 V at 2.88 Å [AgS₄ tetrahedron, angles 94 to 119°]. V has 4 S at 2.17 Å and 2 Ag at 2.88 Å [VS₄ tetrahedron, angles 106 to 115°]. S has 1 V at 2.17 Å, 1 Ag at 2.50 Å (V–S–Ag 76°) and 4 K at 3.23 to 3.68 Å. The shortest K–Ag distance is 3.81 Å and K–V 3.81 Å.", "Formation energy: −1.109 eV per atom, from bcc K (space group Im-3m), fcc Ag (space group Fm-3m), bcc V (space group Im-3m) and orthorhombic S₈ (space group Fddd).", "Magnetism: no moments survive from a start with parallel spins.", "Band gap (r²SCAN+D3): 1.54 eV, indirect, from a point near k = (0.49, 0, 0) to Γ. The least direct gap is 1.62 eV, at a point near k = (0.49, 0, 0). Here k is in the reciprocal axes of the conventional cell."]}, "run_times": {"this_calculation": ["r²SCAN+D3 single point, 2 runs (16 atoms): 13 s (20 k-points, spin-polarised) and 15 s (120 k-points) on 4 vCPUs (AMD EPYC).", "r²SCAN+D3 relaxation (16 atoms, 20 k-points, 5 steps): 13 s on 4 vCPUs (AMD EPYC).", "r²SCAN+D3 single point with band energies (16 atoms, 32 k-points, bands at 43 k-points): 7 s on 16 vCPUs (AMD EPYC).", "r²SCAN+D3 single point with band energies, 2 runs (16 atoms, 32 k-points): 18 s (bands at 28 k-points) and 24 s (bands at 26 k-points) on 4 vCPUs.", "s-dftd3, D3 dispersion energies at several volumes (16 atoms): 1 s on 4 vCPUs (AMD EPYC).", "Together these used 7.5 vCPU-minutes."]}}